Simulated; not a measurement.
{"material": "amorphous Fe₅₆Co₂₅B₁₄Zr₅", "nominal_atomic_percent": {"B": 14.0, "Co": 25.0, "Fe": 56.0, "Zr": 5.0}, "how_its_cells_were_made": "The learned potential PET-OMat-S 1.0 cooled 4 melts of about 100 atoms (starting temperature 2600 to 2900 K) at 71 to 79 K/ps, with its pressure corrected to DFT's, to 45% of their starting temperature, and then to 300 K in a few ps. VASP, in r²SCAN at one k-point, with collinear spin from a ferromagnetic start, then relaxed each glass's atoms and volume at 0 K. So fast a quench leaves more disorder than a real glass has, and the composition may really crystallise or unmix.", "cell": "Number 3 of 4. One cell's values scatter about the glass's.", "atoms_in_the_cell": {"B": 14, "Co": 24, "Fe": 55, "Zr": 5}, "structure": {"method": "A learned potential's quench, relaxed in r²SCAN by VASP.", "cubic_cell_side_angstrom": 10.334, "positions_angstrom": {"B": [[6.73, 0.8, 7.54], [5.34, 1.29, 0.02], [3.99, 8.06, 0.95], [6.08, 6.25, 9.77], [6.84, 4.55, 1.49], [0.33, 4.04, 0.18], [9.12, 0.83, 3.97], [3.04, 0.86, 5.3], [4.25, 8.06, 4.09], [1.3, 6.97, 2.58], [3.95, 4.74, 1.42], [0.18, 4.24, 5.62], [10.0, 8.14, 6.02], [8.48, 1.83, 0.86]], "Co": [[7.2, 2.74, 6.96], [4.21, 10.14, 0.8], [3.6, 4.27, 8.47], [2.04, 7.35, 0.7], [0.48, 4.73, 8.54], [7.65, 8.12, 2.28], [0.68, 8.47, 9.53], [9.46, 4.41, 3.81], [5.2, 6.19, 4.19], [2.07, 6.52, 8.54], [7.72, 6.23, 0.67], [5.27, 1.33, 2.44], [9.64, 9.26, 7.75], [5.88, 9.26, 6.58], [0.9, 5.07, 1.9], [6.41, 2.1, 4.69], [7.12, 4.31, 5.0], [3.33, 9.96, 7.05], [8.0, 8.03, 6.48], [9.95, 2.31, 9.81], [9.85, 6.92, 8.13], [0.75, 10.24, 3.29], [4.11, 2.37, 4.49], [2.73, 9.24, 4.88]], "Fe": [[7.49, 9.4, 8.5], [3.76, 2.57, 0.73], [5.83, 5.16, 8.07], [3.3, 6.31, 2.65], [9.52, 6.63, 2.53], [4.87, 10.19, 4.57], [7.61, 6.85, 8.54], [1.79, 2.78, 9.29], [6.45, 6.32, 6.15], [6.57, 2.64, 0.94], [5.03, 3.89, 6.25], [4.99, 1.3, 6.57], [8.69, 4.89, 6.71], [8.91, 4.23, 1.45], [1.48, 8.43, 7.15], [6.55, 8.17, 4.46], [3.47, 1.12, 9.06], [6.89, 10.32, 0.9], [2.74, 3.6, 2.64], [9.37, 0.12, 10.0], [8.94, 1.2, 7.67], [2.12, 4.44, 6.63], [5.98, 8.23, 0.09], [4.02, 6.41, 10.0], [5.51, 6.33, 1.61], [5.32, 4.4, 0.01], [9.01, 0.09, 2.03], [9.03, 8.96, 4.13], [7.35, 1.42, 9.42], [7.06, 0.05, 3.41], [0.28, 2.82, 7.2], [5.28, 7.68, 8.19], [7.34, 5.66, 3.14], [1.16, 0.45, 8.35], [8.65, 8.27, 0.06], [5.4, 2.63, 8.63], [5.26, 8.85, 2.47], [0.92, 7.89, 4.38], [10.18, 6.19, 0.07], [5.34, 3.95, 2.88], [0.19, 8.55, 1.67], [2.75, 2.14, 6.94], [2.74, 8.7, 2.63], [7.73, 0.26, 5.73], [8.93, 6.5, 4.94], [3.5, 4.61, 4.6], [1.29, 5.38, 4.17], [9.07, 2.57, 5.26], [2.33, 4.78, 0.12], [2.9, 0.95, 3.04], [0.63, 6.23, 6.32], [7.88, 2.44, 2.93], [1.6, 2.79, 4.81], [5.35, 10.18, 8.84], [3.18, 8.72, 9.2]], "Zr": [[0.29, 2.39, 2.33], [3.57, 6.91, 6.19], [0.53, 0.36, 5.75], [8.12, 4.06, 9.26], [1.69, 0.21, 0.62]]}}, "density": {"method": "The volume that VASP's r²SCAN gave after the learned potential's quench.", "known_error": "Against 31 measured amorphous metals it was 3% high on average, and its root-mean-square error in a change was 9%.", "g_per_cm3": 7.66}}